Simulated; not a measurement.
{"formula": "Hf3MoC4", "space_group": "R-3m", "property": "relaxed structure and formation energy", "method": {"name": "r²SCAN", "program": "dft", "known_error": "On alloys and other crystals with few anions or none in our tests, it missed measured formation enthalpies by 0.05 eV per atom and volumes by 1.5% on average. Its competing phases and elements may have used any of our builds. Put on one zero, their energies agreed within 0.13 meV per atom in nine of ten, but about one magnetic run in fifty ended in another state."}, "notes": ["A learned potential took the relaxation's first steps, and DFT finished it. No distortion of lower symmetry was looked for, except any that an order of spins or orbitals brings, so the crystal may be unstable against one.", "The values with spin–orbit coupling rest on a further run, with no atom moved. All the others leave it out.", "The hull is built from a list of measured and predicted phases of these elements, in the same method. Most of those were relaxed by a learned potential and then loosely by DFT, which in a few left the potential's cell as it was.", "In our tests the cohesive energies of 22 transition metals missed by 0.4 eV per atom on average, and a compound carries its elements' errors in proportion.", "The states at the Fermi level are averaged over about 0.1 eV.", "A label such as Hf1 counts that element's sites, in the structure's order.", "The formation energy is relative to hcp Hf, bcc Mo and graphite.", "Our list of phases has no other structure of this formula, so none was compared."], "values": {"formation_energy_eV_per_atom": -0.798, "energy_above_hull_meV_per_atom": 64, "cohesive_energy_eV_per_atom": 7.7, "band_gap_eV": 0.0, "states_at_fermi_level_per_eV_per_atom": 0.21, "unenhanced_sommerfeld_coefficient_mJ_per_K2_per_mol_of_atoms": 0.51, "density_g_per_cm3": 11.88, "volume_Å3_per_atom": 11.87, "magnetic_order": "none", "formation_energy_with_spin_orbit_eV_per_atom": -0.798, "band_gap_with_spin_orbit_eV": 0.0, "states_at_fermi_level_with_spin_orbit_per_eV_per_atom": 0.22, "dimensions_of_bonding": 3, "is_polar": false, "nearest_neighbours_Å": {"Mo–C": 2.23, "Hf–C": 2.3}, "neighbours": {"Hf1": "6 C at 2.30 Å and 12 Hf (6 at 3.23 and 6 at 3.28 Å) [HfC₆ octahedron]", "Hf2": "6 C at 2.30 Å, 3 Mo at 3.16 Å and 9 Hf (6 at 3.23 and 3 at 3.28 Å) [HfC₆ octahedron]", "Mo": "6 C at 2.23 Å, 6 Hf at 3.16 Å and 6 Mo at 3.23 Å [MoC₆ octahedron]", "C1": "3 Mo at 2.23 Å and 3 Hf at 2.30 Å", "C2": "6 Hf at 2.30 Å"}, "lowest_mixture_of_other_formulas": [{"formula": "Hf2MoC3", "space_group": "P6_3/mmc", "share_of_atoms": 0.75, "formation_energy_eV_per_atom": -0.788, "structure_is_from": "our own calculations"}, {"formula": "HfC", "space_group": "Fm-3m", "share_of_atoms": 0.25, "formation_energy_eV_per_atom": -1.086, "structure_is_from": "the Materials Project"}], "energy_above_that_mixture_meV_per_atom": 64}, "structure": {"cell": {"a": 3.229, "c": 31.555}, "sites": [["Hf", "3a", 0, 0, 0], ["Hf", "6c", 0, 0, 0.2477], ["Mo", "3b", 0, 0, 0.5], ["C", "6c", 0, 0, 0.1281], ["C", "6c", 0, 0, 0.3762]], "relaxed_in": "r²SCAN", "before_relaxation": {"source": "a calculated one, made by putting other elements into a structure from the Materials Project or the Crystallography Open Database and relaxing it with the learned potential PET-OMat", "space_group": "R-3m", "cell": {"a": 3.229, "c": 31.595}, "sites": [["Hf", "3a", 0, 0, 0], ["Hf", "6c", 0, 0, 0.2478], ["Mo", "3b", 0, 0, 0.5], ["C", "6c", 0, 0, 0.1279], ["C", "6c", 0, 0, 0.3761]]}}, "notes_on_the_results": {"notes": ["Through its 6 C, Hf1 shares edges with 12 Hf, and corners with 6 Hf (Hf–C–Hf 180°). Through its 6 C, Hf2 shares edges with 9 Hf and 3 Mo, and corners with 3 Hf (Hf–C–Hf 180°) and 3 Mo. Through its 6 C, Mo shares edges with 6 Hf and 6 Mo, and corners with 6 Hf.", "No lower state came from starting with parallel or opposed spins.", "Its electrons could fill whole bands, but these overlap the next by at least 1.33 eV."]}, "run_times": {"relaxation_and_ground_state": ["The learned potential PET-MAD, first guess at the structure, which DFT may not use (8 atoms): 12 s on 4 vCPUs (Intel Xeon).", "r²SCAN single point, 7 runs (8 atoms): from 9 s (432 k-points, light settings) to 18 s (98 k-points, spin-polarised) on 4 vCPUs (AMD EPYC), summing to 90 s.", "r²SCAN single point, 3 runs (16 atoms, spin-polarised, light settings): from 7 s (256 k-points) to 20 s (216 k-points) on 16 vCPUs (AMD EPYC), summing to 42 s.", "r²SCAN relaxation (8 atoms, 432 k-points, 5 steps): 18 s on 4 vCPUs (AMD EPYC).", "r²SCAN relaxation (8 atoms, 1,024 k-points, 4 steps): 7 s on 16 vCPUs (AMD EPYC).", "r²SCAN single point with band energies (8 atoms, 432 k-points, bands at 208 k-points): 24 s on 4 vCPUs (AMD EPYC).", "r²SCAN single point with density of states (8 atoms, 196 k-points, 1,568-point k-mesh for the density of states): 13 s on 4 vCPUs (AMD EPYC).", "r²SCAN+SOC single point with density of states (8 atoms, 196 k-points, 1,568-point k-mesh for the density of states): 11 s on 16 vCPUs (AMD EPYC).", "Together these used 26 vCPU-minutes."]}}